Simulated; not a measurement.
{"formula": "Ca3Cu2Al7", "space_group": "R-3m", "property": "surface energy and work function", "of": {"face": "(0 0 0 1)", "termination": "half a plane of Al, with Ca at 0.60 Å beneath it as cut"}, "method": {"name": "r²SCAN on a slab", "program": "dft", "known_error": "In our r²SCAN tests, work functions were 0.2 eV too low on average and up to 0.7 (37 faces of 16 crystals), and five elements' mean surface energies within 21% of measurement; compounds' are untested."}, "notes": ["The surface stress is rough: in our test on one face of a metal, it went from 0.8 to 1.9 N/m with the mesh and the thickness.", "The cut leaves half of one plane on each side, and a face that ends in a whole plane can have very different values.", "The cut breaks 33.7 Ca–Al (3.26 to 3.32 Å), 11.2 Al–Al (2.82 Å) and 11.2 Ca–Ca (3.43 Å) bonds per nm², for the two new faces together.", "The slab is bare and stoichiometric. A learned potential (PET-OMat) chose its cut and starting positions, from which r²SCAN relaxed it. A reconstruction may have been missed, and no other thickness was tried."], "values": {"surface_energy_J_per_m2": 1.02, "work_function_eV": 2.91, "tensile_surface_stress_averaged_over_directions_N_per_m": 1.7, "outer_atoms_move_out_from_slab_middle_A": {"Al": -0.15}}, "structure": {"cell": {"a": 5.556, "c": 25.656}, "sites": [["Ca", "3a", 0, 0, 0], ["Ca", "6c", 0, 0, 0.1431], ["Cu", "6c", 0, 0, 0.3349], ["Al", "3b", 0, 0, 0.5], ["Al", "18h", 0.1649, 0.8351, 0.2566]], "relaxed_in": "r²SCAN", "starting_structure": "a calculated one from the Materials Project", "slab": {"atoms": 48, "thickness_A": 17.1, "surface_cell": {"a": 5.56, "b": 9.62, "gamma": 90.0}}}, "ground_state": {"method": "r²SCAN", "program": "dft", "energy_above_hull_meV_per_atom": 3, "magnetic_order": "none"}, "notes_on_the_results": {"notes": ["Another cut of this face gives 1.08 J/m², as the mean of its two sides."]}, "run_times": {"this_property": ["The learned potential PET-OMat, first guess at the structure, which DFT may not use (12 atoms): 9 s on 4 vCPUs (AMD EPYC).", "The learned potential PET-OMat, screening and relaxations of candidate slabs, 3 runs (at most 112 atoms): from 94 s (1 face) to 3.2 min (13 faces) on 16 vCPUs, summing to 6.6 min.", "r²SCAN relaxation in a fixed cell, 5 runs (cell with vacuum): from 21 s (24 atoms, 49 k-points, 4 steps) to 99 s (72 atoms, 16 k-points, 5 steps) on 16 vCPUs (AMD EPYC), summing to 4.8 min.", "r²SCAN single point, 10 runs: from 20 s (24 atoms, 100 k-points, cell with vacuum) to 2.3 min (72 atoms, 30 k-points, cell with vacuum) on 16 vCPUs (AMD EPYC), summing to 10 min.", "Together these used 5.8 vCPU-hours.", "These runs were for 5 cuts of its faces together."]}}